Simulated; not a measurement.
{"formula": "CrFe7Al4", "space_group": "P-3m1", "property": "plasma frequency and Fermi velocity", "method": {"name": "r²SCAN", "program": "The DFT code and BoltzTraP2 26.3.1", "known_error": "In our tests on 28 metals, its plasma frequencies missed the measured ones by 13% in the median and were mostly too high, most of all in the magnets Fe and FeSn, at 1.7 and 2.6 times the measured."}, "notes": ["BoltzTraP2 interpolated the bands from 236 irreducible k-points. The sums over the Fermi surface are at 300 K, without spin–orbit coupling. The plasma frequency is Drude's, unscreened. All electrons are taken to have one mean free path λ, which isn't calculated. Correlations that make electrons heavier are left out.", "These are the figures of the magnetic order that is given, and can change much with that order.", "The remaining notes are on the crystal's structure and ground state.", "r²SCAN puts the magnetic metals Cr, Fe and Co too low in energy beside many of their compounds, so one that has been made can seem unstable, most of all where that element is among its competing phases.", "r²SCAN can give a metal moments that are too large, or that the real one lacks, and can choose the wrong order."], "caution": "The crystal's structure or ground state is in some doubt; see the notes after the results.", "values": {"plasma_frequency_eV": 2.42, "rms_fermi_velocity_1e5_m_per_s": 2.21, "resistivity_times_mean_free_path_1e-16_ohm_m2": 22.3, "lowest_plasma_frequency_eV": 1.11, "highest_plasma_frequency_eV": 2.86, "resistivity_times_mean_free_path_along_best_axis_1e-16_ohm_m2": 16.8, "resistivity_times_mean_free_path_along_worst_axis_1e-16_ohm_m2": 65.4}, "structure": {"cell": {"a": 4.103, "c": 10.109}, "sites": [["Cr", "1a", 0, 0, 0], ["Fe", "1b", 0, 0, 0.5], ["Fe", "2c", 0, 0, 0.2573], ["Fe", "2d", "1/3", "2/3", 0.0832], ["Fe", "2d", "1/3", "2/3", 0.3213], ["Al", "2d", "1/3", "2/3", 0.5794], ["Al", "2d", "1/3", "2/3", 0.8399]], "relaxed_in": "r²SCAN", "starting_structure": "a calculated one from the Alexandria database"}, "ground_state": {"method": "r²SCAN", "program": "dft", "energy_above_hull_meV_per_atom": 87, "magnetic_order": "antiferromagnetic", "kind_of_order_is_decided_in_this_method": false}, "notes_on_the_results": {"notes": ["The plasma frequency is 2.86 eV in the ab plane and 1.11 along c, with a root mean square of 2.42. On their own k-mesh, these sums have 0.56 states per eV and atom at the Fermi level.", "The resistivity times λ is 16.8 × 10⁻¹⁶ Ω m² in the ab plane and 65.4 along c, with a harmonic mean of 22.3.", "The remaining notes are on the crystal's structure and ground state.", "The magnetic order is undecided, since the lowest states are too close to rank with confidence.", "In its magnetic order, a distortion shifts atoms by up to 0.06 Å, which is averaged out in the structure that is given."]}, "run_times": {"this_property": ["r²SCAN single point with band energies, 7 runs (24 atoms, 288 k-points, spin-polarised): from 36 s (bands at 38 k-points) to 3.2 min (bands at 160 k-points) on 16 vCPUs (AMD EPYC), summing to 12 min.", "BoltzTraP2, band interpolation and Boltzmann transport, 3 runs (24 atoms, 24 bands): from 5 s (38 irreducible k-points) to 7 s (236 irreducible k-points) on 4 vCPUs (Intel Xeon), summing to 18 s.", "Together these used 3.2 vCPU-hours."]}}